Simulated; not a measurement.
{"material": "P4/nmm BiOCl(001) on P6₃/mmc Ru(10-10)", "what": "A dielectric film's permittivity, and the inverse capacitance of its ideal interface, calculated in r²SCAN+rVV10", "check_against_measurements": "The interface capacitance from this method failed its check against measurements, so it is only an ideal, abrupt interface's and shouldn't be taken for a real device's. On six measured capacitors it did worse than guessing, being about 60 m²/F too low for two of amorphous Al₂O₃, for which sapphire stood in, and from 7 too low to 9 too high for the others. The permittivities were far better than guessing, but also missed the bars that were set beforehand: the static one through a few crystals with soft modes, and the electronic one narrowly.", "cell": {"method": "Both lattices are from r²SCAN+rVV10 in VASP, and the electrode is strained to fit the film. This is the pair's smallest fit, whose faces needn't be those that would grow. The learned potential PET-MAD, with D3's dispersion, relaxed 32 placings and chose the endings and how the two lie. r²SCAN+rVV10 in our DFT code then relaxed the stack to 0.01 eV/Å, within any symmetry that it nearly had, and with the electrode's last 3 Å held where that potential left it. The DFT runs have no spin. It wasn't searched for unstable modes, and nothing tests whether the two would react.", "film": {"bulk_lattice_lengths_A": [3.893, 3.893, 7.352], "atoms": 90, "thickness_between_outer_atoms_A": 34.7, "plane_at_the_interface_before_relaxing": "3 Cl"}, "electrode": {"bulk_lattice_lengths_A": [2.699, 2.699, 4.267], "atoms": 40, "thickness_between_outer_atoms_A": 10.0, "plane_at_the_interface_before_relaxing": "4 Ru", "strain_in_the_plane": "+2.0% and −3.2%"}, "shortest_distance_across": "2.41 Å, from the electrode's Ru to the film's Cl"}, "with_frozen_ions": {"method": "r²SCAN+rVV10, with electrons and then holes drawn in by a charged sheet over the film. The ions are frozen.", "program": "our DFT code", "no_value": "The gate changed the filling of the film's own levels by more than our limit, which is 2% of the added carriers, with both electrons and holes. That says nothing of a real stack's leakage, since this functional's gaps are too narrow and the levels may belong to the film's cut faces."}, "bulk_crystal": {"method": "The dielectric response of the film's bulk crystal in r²SCAN+rVV10, along the film's normal, at 0 K and in a fixed cell", "program": "our DFT code", "known_error": "Against measurements, the electronic value was 5% too high on average (41 crystals). The static one was a median of 5% off (43), but up to 60% too high where a mode is soft, and over three times too high in rutile.", "pressure_at_this_lattice_GPa": -0.1, "static_permittivity": 11.8, "electronic_permittivity": 4.77}, "structure": {"about": "As relaxed above. The first 90 atoms are the film's.", "cell_in_the_plane_A": [[3.893, 3.893], [-7.786, 3.893]], "symbols": "Cl Bi O O Bi Cl Cl Bi O O Bi Cl Cl Bi O O Bi Cl Cl Bi O O Bi Cl Cl Bi O O Bi Cl Cl Bi O O Bi Cl Cl Bi O O Bi Cl Cl Bi O O Bi Cl Cl Bi O O Bi Cl Cl Bi O O Bi Cl Cl Bi O O Bi Cl Cl Bi O O Bi Cl Cl Bi O O Bi Cl Cl Bi O O Bi Cl Cl Bi O O Bi Cl Ru Ru Ru Ru Ru Ru Ru Ru Ru Ru Ru Ru Ru Ru Ru Ru Ru Ru Ru Ru Ru Ru Ru Ru Ru Ru Ru Ru Ru Ru Ru Ru Ru Ru Ru Ru Ru Ru Ru Ru", "positions_A": "-1.95 3.90 53.00; -3.89 5.84 51.63; -3.89 3.90 50.38; -1.95 5.84 50.38; -1.95 3.90 49.13; -3.89 5.84 47.79; -1.95 3.90 45.59; -3.89 5.84 44.26; -3.89 3.90 43.01; -1.95 5.84 43.01; -1.95 3.90 41.76; -3.89 5.84 40.43; -1.95 3.90 38.23; -3.89 5.84 36.90; -3.89 3.90 35.65; -1.95 5.84 35.65; -1.95 3.90 34.40; -3.89 5.84 33.06; -1.95 3.90 30.86; -3.89 5.84 29.54; -3.89 3.90 28.28; -1.95 5.84 28.28; -1.95 3.90 27.04; -3.89 5.84 25.69; -1.95 3.90 23.49; -3.89 5.84 22.19; -3.89 3.91 20.91; -1.96 5.84 20.91; -1.95 3.90 19.69; -4.01 5.95 18.29; -5.84 3.90 53.00; 0.00 1.95 51.63; 0.00 0.00 50.38; 1.95 1.95 50.38; -5.84 3.90 49.13; 0.00 1.95 47.79; -5.84 3.90 45.59; 0.00 1.95 44.26; 0.00 0.00 43.01; 1.95 1.95 43.01; -5.84 3.90 41.76; 0.00 1.95 40.43; -5.84 3.90 38.23; 0.00 1.95 36.90; 0.00 0.00 35.65; 1.95 1.95 35.65; -5.84 3.90 34.40; 0.00 1.95 33.06; -5.84 3.90 30.86; 0.00 1.95 29.54; 0.00 0.00 28.28; 1.95 1.95 28.28; -5.84 3.90 27.04; 0.00 1.95 25.69; -5.83 3.89 23.49; 0.00 1.95 22.19; 0.00 0.00 20.93; -5.84 5.84 20.93; -5.85 3.91 19.68; 0.11 1.84 18.29; 1.95 3.90 53.00; 0.00 5.84 51.63; 0.00 3.90 50.38; -1.95 1.95 50.38; 1.95 3.90 49.13; -3.89 1.95 47.79; 1.95 3.90 45.59; -3.89 1.95 44.26; 0.00 3.90 43.01; -1.95 1.95 43.01; 1.95 3.90 41.76; -3.89 1.95 40.43; 1.95 3.90 38.23; -3.89 1.95 36.90; 0.00 3.90 35.65; -1.95 1.95 35.65; 1.95 3.90 34.40; -3.89 1.95 33.06; 1.95 3.90 30.86; -3.89 1.95 29.54; 0.00 3.90 28.28; -1.95 1.95 28.28; 1.95 3.90 27.04; -3.89 1.95 25.69; 1.94 3.91 23.49; 0.00 5.84 22.17; -0.01 3.89 20.91; -1.94 1.96 20.91; 1.96 3.88 19.68; 0.00 5.84 18.39; 0.49 3.41 6.00; -3.89 1.95 6.68; 1.46 4.38 8.22; -2.92 2.92 8.99; 0.49 3.41 10.58; -3.89 1.95 11.35; 1.46 4.38 12.94; -2.91 2.93 13.69; 0.51 3.43 15.23; -3.89 1.95 15.98; -4.38 4.38 6.00; 2.92 2.92 6.68; -3.41 5.36 8.22; 0.00 0.00 8.99; -4.38 4.38 10.58; 2.92 2.92 11.35; -3.41 5.36 12.94; 0.00 0.00 13.71; -4.40 4.36 15.23; -4.82 6.77 16.02; -1.46 1.46 6.00; -1.95 3.90 6.68; -0.49 2.44 8.22; -0.97 4.87 8.99; -1.46 1.46 10.58; -1.95 3.90 11.34; -0.48 2.43 12.94; -0.98 4.86 13.69; -1.48 1.44 15.23; -1.95 3.90 15.94; -2.43 6.33 6.00; 0.97 0.98 6.68; -5.35 3.41 8.22; 1.95 1.95 8.99; -2.43 6.33 10.58; 0.97 0.98 11.35; -5.35 3.41 12.94; 1.95 1.95 13.71; -2.41 6.35 15.23; 0.93 1.02 16.02"}, "run_times": ["structure search with the learned potential PET-MAD and D3 (130 atoms): 239 s on 16 vCPUs (AMD EPYC).", "r²SCAN+rVV10 relaxation of the stack in our DFT code (130 atoms): 588 s on 16 vCPUs (AMD EPYC).", "r²SCAN+rVV10 gating of the stack with frozen ions in our DFT code, 2 runs (130 atoms): 736 to 832 s each on 16 vCPUs (AMD EPYC).", "r²SCAN+rVV10 dielectric response of the bulk crystal in our DFT code (6 atoms): 39 s on 16 vCPUs (AMD EPYC)."]}